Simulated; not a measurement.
{"material": "amorphous Ge₄₂Si₂₂Te₃₆", "family": "selector and phase-change alloys", "design": {"base": "Ge", "second": "Si", "second_percent": 22, "third": "Te", "third_percent": 36, "fourth": null, "fourth_percent": 0}, "nominal_atomic_percent": {"Ge": 42.0, "Si": 22.0, "Te": 36.0}, "method": "One cell of this glass, which learned potentials quenched from the melt and DFT then relaxed. One cell's values scatter about the glass's. The melts were cooled under a load, which was chosen to bring six trial glasses near their measured densities. So fast a quench leaves more disorder than a real glass has, and the composition may really crystallise or unmix. VASP then calculated the cells in r²SCAN+rVV10 at one k-point, without spin. A learned potential proposes how the ions follow a strain or a field, and directions in which it slides are pinned. That can leave one cell's modulus a fifth too high. The moduli are Voigt's averages, an upper bound. Neighbours are counted within 0.4 Å of the sum of their covalent radii but not across four-membered rings, and their means are over the atoms. The mean bond length averages each kind of bond's median. The formation energy is from the elements' crystals and molecules, with no correction. The electrons' responses are plain r²SCAN's. The spectrum is of independent electrons on a finer mesh, with the empty bands raised by HSE06's shift. Tauc's line is fitted where α is 100,000 to 400,000 per cm. The index is at 1550 nm, from that spectrum alone. The index leaves out the defects' absorption, below the Tauc gap or under 0.25 eV in r²SCAN. A nearly gapless cell's index can be a fifth from the others'.", "check_against_measurements": {"summary": "Against measurements on chalcogenide films and glasses, this method's mean error, and its root-mean-square error in a change, were: density 3% low and 4% (32 cases, and 1 with no value); Young's modulus 14% low and 20% (32 cases); index 7% high and 11% (18 cases); dielectric constant κ 4% high and 24% (8 cases, and 2 with no value); Tauc gap 22% low and 29% (27 cases). Over amorphous materials of all sorts, they were 1% high and 2% for 50 bond lengths, and 1% high and 13% for 53 coordination numbers. Between like materials the Tauc gap did no better than predicting no change. There were too few cases to judge dielectric constant κ. No formation energy or thermal conductivity was compared.", "properties": {"density": {"bar": "met", "least_change_taken_as_resolved": "10%"}, "Young's modulus": {"bar": "missed, with an error in a change of 20%, against a bar of 13% and 44% for predicting no change", "least_change_taken_as_resolved": "22%"}, "refractive index": {"bar": "missed, with an error in a change of 11%, against a bar of 3.5% and 22% for predicting no change", "least_change_taken_as_resolved": "13%"}, "mean bond length": {"bar": "missed, with an error in a change of 2.7% among films, against a bar of 2% and 22% for predicting no change", "least_change_taken_as_resolved": "4%"}, "mean coordination number": {"bar": "missed, with an error in a change of 13% (15% among films), against a bar of 10% and 69% for predicting no change", "least_change_taken_as_resolved": "17%"}}, "failed": {"Tauc gap, between like materials": "an error in a change of 29%, against a bar of 9% and 24% for predicting no change"}}, "atoms_in_the_cell": {"Ge": 42, "Si": 22, "Te": 36}, "density_g_per_cm3": 4.954, "youngs_modulus_gpa": 46.553, "mean_coordination": 3.3, "mean_bond_length_angstrom": 2.539, "formation_energy_ev_per_atom": 0.104, "bulk_modulus_gpa": 32.05, "shear_modulus_gpa": 18.504, "failures": [], "structure_from_the_learned_potential": {"cubic_cell_side_angstrom": 14.124, "positions_angstrom": {"Ge": [[9.536, 3.842, 13.536], [1.082, 0.432, 5.033], [13.609, 7.599, 9.76], [4.469, 9.207, 5.767], [1.278, 9.477, 12.706], [4.621, 0.97, 0.576], [5.625, 0.068, 2.656], [8.027, 2.642, 0.963], [12.503, 5.908, 5.154], [0.996, 0.052, 2.43], [2.857, 11.025, 0.149], [9.827, 8.887, 0.514], [12.912, 10.796, 4.3], [8.158, 8.56, 2.342], [2.319, 0.801, 10.826], [13.694, 9.792, 6.523], [9.576, 5.094, 10.076], [9.871, 0.491, 9.357], [13.032, 5.751, 11.384], [5.03, 3.427, 5.563], [13.954, 12.553, 9.897], [6.312, 5.523, 5.224], [5.591, 10.907, 4.353], [8.149, 5.2, 3.552], [5.118, 10.336, 11.39], [7.113, 12.301, 7.673], [5.464, 6.598, 13.974], [10.443, 6.18, 3.752], [8.247, 3.587, 11.495], [7.768, 10.917, 5.601], [6.283, 1.464, 4.696], [4.697, 3.312, 8.06], [11.039, 0.465, 0.262], [7.035, 0.563, 7.012], [8.391, 10.346, 13.203], [1.821, 7.762, 8.887], [8.988, 12.335, 9.332], [9.707, 6.29, 14.093], [12.135, 0.111, 10.421], [12.798, 2.253, 11.513], [1.099, 2.688, 6.17], [7.564, 6.358, 1.351]], "Si": [[11.617, 2.661, 13.599], [7.733, 0.004, 12.393], [5.714, 3.068, 0.437], [7.988, 1.457, 10.518], [5.412, 13.926, 12.693], [6.113, 9.827, 2.288], [6.027, 1.509, 9.066], [2.289, 3.818, 8.029], [2.192, 1.017, 0.535], [4.636, 0.197, 10.497], [11.477, 5.943, 1.549], [13.219, 7.486, 1.516], [1.074, 2.656, 11.662], [6.75, 11.277, 0.612], [2.293, 12.144, 2.277], [8.633, 0.427, 0.407], [12.905, 11.618, 7.907], [6.872, 6.443, 7.345], [4.942, 11.763, 13.344], [4.143, 12.65, 3.655], [8.907, 12.189, 11.754], [7.597, 13.078, 1.879]], "Te": [[12.385, 7.644, 7.352], [4.805, 12.0, 9.26], [7.214, 8.805, 11.43], [12.497, 13.663, 2.244], [1.304, 10.237, 3.502], [12.946, 13.213, 5.814], [4.029, 8.74, 1.284], [4.561, 4.847, 1.741], [3.275, 8.363, 11.145], [5.72, 3.969, 12.184], [11.937, 3.89, 9.587], [0.306, 6.876, 3.676], [2.257, 6.074, 6.877], [1.067, 0.478, 8.61], [5.495, 5.526, 9.202], [1.662, 4.69, 10.343], [0.912, 7.094, 13.904], [10.553, 10.657, 8.134], [12.768, 3.38, 5.697], [1.344, 13.483, 12.844], [10.468, 7.096, 11.55], [9.555, 1.313, 6.938], [8.569, 2.574, 3.582], [9.116, 12.632, 3.803], [11.334, 12.732, 12.516], [2.115, 9.877, 7.349], [9.458, 8.474, 4.597], [1.773, 3.398, 13.929], [4.62, 7.135, 4.177], [9.277, 5.759, 7.558], [6.294, 8.888, 7.673], [12.503, 3.622, 1.654], [12.211, 9.788, 1.227], [2.7, 3.62, 4.308], [3.347, 13.545, 5.888], [13.154, 9.749, 11.103]]}}, "structure_relaxed_by_dft": {"cubic_cell_side_angstrom": 14.043, "positions_angstrom": {"Ge": [[9.571, 3.796, 13.418], [1.035, 0.4, 5.058], [13.851, 7.649, 9.544], [4.387, 9.099, 5.797], [0.771, 10.091, 13.2], [4.586, 1.046, 0.64], [5.642, 0.057, 2.683], [8.072, 2.62, 0.952], [12.475, 5.824, 5.105], [0.986, 0.071, 2.504], [2.886, 11.021, 0.313], [9.802, 8.804, 0.542], [12.722, 10.802, 4.107], [8.116, 8.508, 2.363], [2.325, 0.757, 10.848], [13.584, 9.468, 6.19], [9.667, 5.003, 10.003], [9.919, 0.437, 9.283], [13.136, 5.861, 11.257], [4.982, 3.352, 5.469], [13.969, 12.045, 9.684], [6.24, 5.479, 5.127], [5.508, 10.816, 4.419], [8.121, 5.228, 3.454], [4.924, 10.318, 11.492], [7.082, 12.2, 7.657], [5.479, 6.642, 13.777], [10.437, 6.175, 3.706], [8.287, 3.505, 11.408], [7.694, 10.777, 5.619], [6.328, 1.456, 4.652], [4.499, 3.214, 7.953], [11.028, 0.389, 0.2], [7.005, 0.51, 6.955], [8.325, 10.251, 13.164], [2.293, 7.534, 8.944], [8.995, 12.21, 9.224], [9.752, 6.228, 13.958], [12.214, 13.99, 10.27], [12.841, 2.145, 11.397], [1.121, 2.739, 5.881], [7.586, 6.355, 1.226]], "Si": [[11.616, 2.589, 13.473], [7.704, 14.038, 12.294], [5.763, 3.107, 0.461], [7.991, 1.406, 10.399], [5.389, 13.898, 12.67], [6.067, 9.742, 2.354], [5.99, 1.501, 8.972], [2.035, 3.522, 8.035], [2.141, 1.124, 0.63], [4.64, 0.19, 10.443], [11.492, 5.877, 1.514], [13.228, 7.424, 1.509], [1.173, 2.67, 11.708], [6.747, 11.204, 0.682], [2.33, 12.124, 2.386], [8.627, 0.392, 0.383], [12.839, 11.336, 7.641], [6.809, 6.316, 7.292], [4.943, 11.76, 13.384], [4.126, 12.631, 3.777], [8.827, 12.055, 11.643], [7.621, 12.975, 1.902]], "Te": [[12.226, 7.487, 7.272], [4.791, 11.919, 9.249], [6.957, 8.67, 11.512], [12.347, 13.676, 2.367], [1.297, 10.255, 3.64], [12.745, 13.281, 5.886], [4.012, 8.721, 1.273], [4.624, 4.909, 1.746], [2.4, 9.814, 11.028], [5.76, 3.957, 12.094], [12.062, 3.856, 9.468], [0.418, 6.7, 3.616], [1.802, 5.794, 6.884], [1.006, 0.914, 8.646], [5.267, 5.478, 9.063], [1.81, 4.688, 10.425], [0.911, 7.355, 13.698], [10.409, 10.527, 7.825], [12.621, 3.268, 5.518], [1.19, 13.497, 12.902], [10.393, 7.085, 11.399], [9.557, 1.166, 6.841], [8.639, 2.582, 3.579], [9.125, 12.445, 3.811], [11.269, 12.54, 12.404], [2.133, 9.63, 7.23], [9.509, 8.472, 4.574], [1.735, 3.526, 13.973], [4.388, 7.023, 4.254], [9.157, 5.425, 7.47], [6.299, 8.771, 7.645], [12.34, 3.449, 1.739], [12.169, 9.785, 1.39], [2.798, 3.368, 3.965], [3.323, 13.56, 5.992], [12.817, 9.767, 10.74]]}}, "run_times": ["melt and quench on a learned NEP in LAMMPS, and an anneal on PET-MAD-S 1.6, 6 runs (100 atoms): 840 to 899 s each on 4 vCPUs (AMD EPYC, Intel Xeon).", "r²SCAN+rVV10 relaxation in VASP, 6 runs (100 atoms): 392 to 1,400 s each on 16 vCPUs (AMD EPYC, Intel Xeon).", "r²SCAN response to a field in VASP, with no result: 5,037 s on 16 vCPUs (Intel Xeon).", "r²SCAN+rVV10 elastic constants in VASP, 6 runs (100 atoms): 746 to 2,351 s each on 16 vCPUs (AMD EPYC, Intel Xeon).", "HSE06 levels in VASP, 4 runs (100 atoms): 123 to 267 s each on 16 vCPUs (AMD EPYC, Intel Xeon).", "r²SCAN optical spectrum in VASP, 4 runs (100 atoms): 310 to 666 s each on 16 vCPUs (AMD EPYC).", "r²SCAN response to a field in VASP, 3 runs (100 atoms): 1,400 to 7,358 s each on 16 vCPUs (AMD EPYC, Intel Xeon).", "r²SCAN+rVV10 force constants in VASP, 2 runs (100 atoms): 456 to 518 s each on 16 vCPUs (Intel Xeon)."]}